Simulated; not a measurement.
{"formula": "YScPt2", "space_group": "P4/mmm", "property": "plasma frequency and Fermi velocity", "method": {"name": "r²SCAN", "program": "The DFT code and BoltzTraP2 26.3.1", "known_error": "In our tests on 28 metals, its plasma frequencies missed the measured ones by 13% in the median and were mostly too high, most of all in the magnets Fe and FeSn, at 1.7 and 2.6 times the measured."}, "notes": ["BoltzTraP2 interpolated the bands from 600 irreducible k-points. The sums over the Fermi surface are at 300 K, without spin–orbit coupling. The plasma frequency is Drude's, unscreened. All electrons are taken to have one mean free path λ, which isn't calculated. Correlations that make electrons heavier are left out."], "values": {"plasma_frequency_eV": 6.62, "rms_fermi_velocity_1e5_m_per_s": 7.92, "resistivity_times_mean_free_path_1e-16_ohm_m2": 9.08, "lowest_plasma_frequency_eV": 6.58, "highest_plasma_frequency_eV": 6.64, "resistivity_times_mean_free_path_along_best_axis_1e-16_ohm_m2": 9.05, "resistivity_times_mean_free_path_along_worst_axis_1e-16_ohm_m2": 9.1}, "structure": {"cell": {"a": 3.371, "c": 6.823}, "sites": [["Y", "1a", 0, 0, 0], ["Sc", "1b", 0, 0, 0.5], ["Pt", "2h", 0.5, 0.5, 0.2737]], "relaxed_in": "r²SCAN", "starting_structure": "a calculated one from the Alexandria database"}, "ground_state": {"method": "r²SCAN", "program": "dft", "energy_above_hull_meV_per_atom": 64, "magnetic_order": "none"}, "notes_on_the_results": {"notes": ["The plasma frequency is 6.64 eV in the ab plane and 6.58 along c, with a root mean square of 6.62. On their own k-mesh, these sums have 0.52 states per eV and atom at the Fermi level.", "The resistivity times λ is 9.10 × 10⁻¹⁶ Ω m² in the ab plane and 9.05 along c, with a harmonic mean of 9.08.", "The remaining notes are on the crystal's structure and ground state.", "The crystal lies 64 meV per atom above another structure of this formula, one from our own calculations in space group Cmcm."]}, "run_times": {"this_property": ["r²SCAN single point with band energies, 5 runs (4 atoms, 512 k-points): from 12 s (bands at 600 k-points) to 28 s (bands at 320 k-points) on 4 vCPUs (Intel Xeon), summing to 96 s.", "BoltzTraP2, band interpolation and Boltzmann transport, 3 runs (4 atoms, 4 bands): from 9 s (105 irreducible k-points) to 11 s (600 irreducible k-points) on 4 vCPUs (Intel Xeon), summing to 30 s.", "Together these used 8.4 vCPU-minutes."]}}